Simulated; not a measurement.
{"property": "adsorption energy", "adsorbate": "S", "adsorbate_name": "sulfur atom", "adsorbate_formula": "S", "surface": "bare TiN(100)", "series": ["Adsorption of single atoms on bare TiN(100), changing the element", "Adsorption of S on the metals, nitrides and oxides that meet in selective deposition, changing the surface"], "definition": "The energy of the slab with one adsorbate, less those of the relaxed clean slab and the free adsorbate, so that a negative one means binding. It has no zero-point, thermal or spin–orbit term.", "method": "Plane-wave PAW DFT, with a dipole correction and Gaussian smearing of 0.2 eV, extrapolated to none. r²SCAN+rVV10 relaxed the slabs at a cutoff of 570 eV with a shifted 2×2 mesh, and their energies are single points with a Γ-centred 3×3 mesh. rev-vdW-DF2, vdW-DF2 and RPBE each relaxed the lowest structure and its references again, with no search of its own (so a looser form may be lower in it) and with the slab scaled to its own lattice, at 510 eV (570 for vdW-DF2). The free adsorbate is in a box, at Γ with 0.01 eV of smearing. The DFT code's cutoffs are the middle of a smooth edge, and its single points have its search for lower electronic states. The slab's runs have no spin, and that with the adsorbate was tested for a magnetic state.", "slab": "The slab was cut from the bulk crystal, with 4 atomic layers. The lowest 2 are held at the bulk's places. Its cell has 52 Ti and 52 N, and one adsorbate on one side, which is 0.86 per nm².", "search": "The learned potential PET-MAD with D3 and another learned potential proposed poses from 128 starts and 8 further moves. DFT took a few steps in 5 trials, and went on to relax 2. The search didn't look for reactions with the surface or for sites beneath it, which may lie lower. Starts were put in contact, so a barrier may lie between the gas and a structure here.", "known_errors": "Against 5 measured energies of small molecules on RuO₂, IrO₂ and TiN, r²SCAN+rVV10 failed our check. It missed them by 0.47 eV on average (41% of their mean), mostly binding too strongly. The other methods' errors in the energies were 31% in rev-vdW-DF2, 17% in vdW-DF2 and 36% in RPBE. None of those adsorbates had S. Against the RPA on its own structures, on Cu, Ru, Mo and TiN, r²SCAN+rVV10 bound molecules more strongly by 0.42 eV on average (44%, in 38 cases), and atoms and radicals by 0.45 eV (12%, in 17). rev-vdW-DF2 did so by 21% and 13%. In 70 random cases, two searches that were at least as thorough as this one differed by over 0.05 eV in five (by up to 1.2 eV, or about 50%), and in a sixth only one of them found a minimum with the molecule whole. So a lower structure is missed in a few per cent or more. In 25 cases, 1.3 to 2 times the area moved the energy by 0.02 eV on average (1%), and 0.19 at most. On ten metallic faces two more held layers moved CO's and O's energies by 0.06 eV on average (2%), and by 0.13 at most. ", "adsorption_energy_eV": {"r²SCAN+rVV10": -4.28, "rev-vdW-DF2": -4.03, "vdW-DF2": -4.0, "RPBE": -3.7}, "in_r²SCAN+rVV10": {"geometry": {"about": "A bond here is a distance within 0.4 Å of the sum of two covalent radii, or 0.3 Å with H.", "binding": "It is bonded to 1 Ti of the surface. Within the slab 1 Ti–N bond opened.", "bonds_to_the_surface": {"adsorbate S to surface Ti (which had 5 N among its neighbours)": {"ang": [2.14], "bond_index_ICOBI": [1.84]}}, "height_of_its_lowest_S_over_the_outermost_N_and_Ti_ang": 2.6, "largest_move_in_the_slab_but_for_H_ang": {"Ti": 0.55}, "shortest_distance_to_its_periodic_images_ang": 10.77}, "parts_of_the_energy_eV": {"straining_the_slab": 1.52, "joining_the_two_in_those_shapes": -5.8}, "rVV10's_term_within_the_whole_eV": -0.1, "bader_charges_e": {"net_on_the_adsorbate's_atoms": -0.92, "at_its_closest_bonds_before_and_after": {"surface Ti (which had 5 N among its neighbours)": [1.84, 1.89]}}, "work_function_clean_and_covered_eV": [2.78, 4.01], "d_band_centre_of_the_clean_site_from_the_fermi_level_eV": {"Ti": 0.83}, "moments_muB": {"free_adsorbate": 2.0, "clean_slab": 0.0, "slab_with_the_adsorbate": 0.0, "of_which_on_the_adsorbate_by_hirshfeld": 0.0}, "vibrations": {"about": "Harmonic and unscaled. The slab is fixed but for atoms bonded to the adsorbate (unless 6.5 or more times as heavy as their partner), so some modes are partly the slab's. The zero-point change is with all of it fixed. The adsorbed list has only modes with over 12% of their kinetic energy on the adsorbate. Modes against the surface are rough, and those under 100 cm⁻¹ aren't listed.", "adsorbed_per_cm": [513], "change_of_zero_point_energy_on_adsorption_eV": 0.04}, "other_relaxed_structures": [{"binding": "It is bonded to 2 Ti of the surface.", "closest_bonds": ["adsorbate S to surface Ti (which had 5 N among its neighbours), 2.43 Å", "adsorbate S to surface Ti (which had 5 N among its neighbours), 2.46 Å"], "energy_from_the_same_zero_eV": -4.01}], "structure": {"about": "In Å, from the slab's nearest atom, with z along the outward normal.", "cell_ang": [[10.77, 0.0, 0.0], [0.0, 10.77, 0.0], [0.0, 0.0, 23.0]], "adsorbate": ["S 0.00 0.00 2.14"], "nearest_atoms_of_the_slab": ["Ti 0.00 0.00 0.00", "N 0.42 -2.08 -0.45", "N 2.08 0.42 -0.45", "N -2.08 -0.42 -0.45", "N -0.42 2.08 -0.45", "Ti 2.47 -1.65 -0.54", "Ti -1.65 -2.47 -0.54", "Ti 1.65 2.47 -0.54", "Ti -2.47 1.65 -0.54", "N 0.00 0.00 -2.55"]}}, "as_the_other_functionals_relaxed_it": {"rev-vdW-DF2": {"lattice_longer_by_percent": 0.1, "bond_from_its_S_to_Ti_ang": 2.15}, "vdW-DF2": {"lattice_longer_by_percent": 2.5, "bond_from_its_S_to_Ti_ang": 2.16}, "RPBE": {"lattice_longer_by_percent": 1.2, "bond_from_its_S_to_Ti_ang": 2.15}}, "orbital_levels_from_the_vacuum_eV": {"about": "An empty level within 1.2 eV of the vacuum is left out.", "r²SCAN+rVV10": {"free_adsorbate": {"highest_filled": -6.37, "lowest_empty": -5.07}}}, "runs_below": "They are those on the slab with its adsorbate, and any that ran out of memory. The references' had like inputs, and are left out with their warnings. The first steps were stopped after six on purpose, which the DFT code can call a failure.", "run_times": ["relaxations with a learned potential, and not DFT (105 atoms): 8 s on one shared H100.", "search for poses with the learned potential PET-MAD-S 1.6.0 and D3 (105 atoms): 365 s on 16 vCPUs (Intel Xeon).", "r²SCAN+rVV10 first steps from several poses in the DFT code, 2 runs (105 atoms): 152 to 438 s each on 8 vCPUs (AMD EPYC).", "r²SCAN+rVV10 forces at displaced structures, for vibrations, in the DFT code (105 atoms): 553 s on 8 vCPUs (AMD EPYC).", "r²SCAN+rVV10 single point (105 atoms): 999 s on 16 vCPUs (AMD EPYC).", "r²SCAN+rVV10 single point (105 atoms): 284 s on 8 vCPUs (AMD EPYC).", "rev-vdW-DF2 relaxation (105 atoms): 105 s on 8 vCPUs (Intel Xeon).", "rev-vdW-DF2 single point (105 atoms): 100 s on 8 vCPUs (AMD EPYC).", "vdW-DF2 relaxation (105 atoms): 109 s on 8 vCPUs (AMD EPYC).", "vdW-DF2 single point (105 atoms): 194 s on 8 vCPUs (AMD EPYC).", "RPBE relaxation (105 atoms): 206 s on 8 vCPUs (AMD EPYC).", "RPBE single point (105 atoms): 85 s on 8 vCPUs (AMD EPYC)."]}